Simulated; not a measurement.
{"formula": "Ba2EuNbO6", "space_group": "Fm-3m", "property": "Bader charges", "method": {"name": "r²SCAN, with Bader's analysis of the density", "program": "our DFT code", "known_error": "In our tests on over 100 crystals, our DFT code's and VASP's mean charges of an element differed by 0.01 e in the median, and by about 0.3 e at most, in perchlorates, where our DFT code's match a calculation with all the electrons."}, "notes": ["A Bader charge is not an oxidation state: in a salt it's usually smaller, and in an alloy it also counts how the atoms share the space.", "Our own script averages the atoms' charges, and gives any maximum of the density on a bond between two like atoms of a non-metal or metalloid to those atoms.", "The remaining notes are on the crystal's structure and ground state.", "A real form can lie above another if it is made at high pressure or temperature. DFT can also misrank two forms, as r²SCAN puts rutile above anatase, and hcp Co above bcc.", "r²SCAN puts Eu's filled 4f levels too high, which narrows the gap of a compound of divalent Eu or closes it, and its volume can be 5% too small. It also binds trivalent Eu too weakly, by about 0.6 eV for each Eu atom beyond its usual error, in our test against measurement.", "Beside the open 4f shell of trivalent Ce, Eu or Yb, the gap in r²SCAN usually opens at the 4f levels, and was 4 to 8 times too narrow in our tests on five oxides.", "r²SCAN can choose the wrong magnetic order, or give one to a crystal that really has none."], "caution": "The crystal's structure or ground state is in some doubt; see the notes after the results.", "structure": {"cell": {"a": 8.538}, "sites": [["Ba", "8c", 0.25, 0.25, 0.25], ["Eu", "4a", 0, 0, 0], ["Nb", "4b", 0.5, 0.5, 0.5], ["O", "24e", 0.2665, 0, 0]], "relaxed_in": "r²SCAN", "starting_structure": "a calculated one from the Materials Project"}, "values": {"mean_charges_e": {"Ba": 1.59, "Eu": 2.05, "Nb": 2.87, "O": -1.35}, "mean_basin_volumes_Å3": {"Ba": 23.6, "Eu": 14.2, "Nb": 8.7, "O": 14.2}}, "ground_state": {"method": "r²SCAN", "program": "our DFT code", "energy_above_hull_meV_per_atom": 7, "magnetic_order": "ferromagnetic", "kind_of_order_is_decided_in_this_method": false}, "notes_on_the_results": {"notes": ["The remaining notes are on the crystal's structure and ground state.", "The crystal lies 7 meV per atom above another structure of this formula, one from the Materials Project in space group I4/m.", "Its Eu has a moment of about 6 μB, which marks it as trivalent, or nearly so. The real trivalent ion has no moment in its ground state, since its orbital moment, which is left out here, cancels its spin. r²SCAN also puts its one empty majority-spin 4f level at or just above the Fermi level, which closes any real gap or makes it far too narrow.", "The magnetic order is undecided, since the lowest states are too close to rank with confidence.", "The gap depends on the order: in r²SCAN and on the same k-points, another state, with opposed spins and no net moment, has a gap that is 0.06 eV wider.", "A distortion to a lower symmetry strains the crystal by up to 0.5% and shifts atoms by up to 0.01 Å, which is averaged out in the structure that is given."]}, "run_times": {"this_property": ["Our DFT code, r²SCAN single point with Bader charges (10 atoms, 6×6×6 k-mesh, spin-polarised): 38 s on 4 vCPUs (AMD EPYC)."]}}